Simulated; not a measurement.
{"material": "amorphous Ga₀.₆Nb₀.₄O₁.₉ on 4H-SiC", "family": "amorphous insulators on GaN and silicon carbide", "design": {"channel": "4H-SiC", "host": "Ga", "guest": "Nb", "share": 0.4, "nitrogen": 0}, "what": "one cell of amorphous Ga₀.₆Nb₀.₄O₁.₉", "formula": "Ga23Nb15O72", "method": "Quenched from the melt with the learned potential PET-MAD, which also gave the vibrations, and relaxed with its cell in r²SCAN (our DFT code). The gap with vibrations is from one snapshot, so its difference from the gap at rest is noisy. A gap is at Γ. It passes over one filled level for every 20 anions, and up to as many empty ones that are spread over fewer than ten atoms. The optical permittivity is from r²SCAN in VASP.", "check_against_measurements": {"summary": "Barriers for holes were compared with 18 photoemission values from three groups, mostly of simple oxides on GaN. A change of insulator within one group's values was 0.63 eV off, against 1.03 eV for predicting no change, but among the metal oxides alone it was hardly better than predicting no change. Barriers for electrons failed the same check (1.6 eV off, no better than no change), and oxynitrides, the interface's own dipole and the other properties are unchecked.", "properties": {"barrier for holes": {"bar": "missed, with an error in a change of 0.63 eV, where 0.5 was allowed and predicting no change gives 1.03", "least_change_taken_as_resolved": "0.65 eV"}}, "failed": {"barrier for electrons": "an error in a change of 1.63 eV, against a bar of 0.50 and 1.60 for predicting no change"}}, "known_limit": "Against 12 measured cases on GaN and SiC, ten of this method's conduction edges were within about 0.8 eV, as often high as low. MgO's was about 3 eV too low, and that of an oxide of Al and Ti 1.5 eV too high. So a change in the barrier for electrons between insulators was no better than predicting none.", "caveats": ["By our own rule, a cell is partly crystallised if its cations' strongest Bragg peak is over half a perfect crystal's. Glassy ones have 0.15 to 0.4 of it, and some lie between.", "The hybrid's gaps of these glasses can miss those of real films by about 2 eV either way. Silica's is 9.9 eV against a measured 8.9 (Afanas'ev and Stesmans, 2000), and MgO's barriers on GaN are 2.3 eV for holes and 0.1 for electrons, against a measured 1.2 and 2.8 (Supardan and colleagues, 2019)."], "quench_ps": 15.0, "partly_crystallised": false, "density_g_cm3": 4.304, "optical_permittivity_zz": 3.555, "gap_ev": {"r2scan": 3.609, "hse06": 4.719, "dielectric_dependent_pbe0": 5.788, "dielectric_dependent_pbe0_with_vibrations": 5.568}, "cations": {"Ga": {"anions_around": 4.435, "median_bond_angstrom": 1.868}, "Nb": {"anions_around": 5.533, "median_bond_angstrom": 1.957}}, "largest_force_left_ev_angstrom": 0.013, "structure_from_learned_potential": {"lattice_angstrom": [[11.742, 0.0, 0.0], [0.0, 11.742, 0.0], [0.0, 0.0, 11.742]], "sites_fractional": [["Ga", 0.9084, 0.7447, 0.384], ["O", 0.7029, 0.8035, 0.5752], ["O", 0.4133, 0.5042, 0.0514], ["Ga", 0.3476, 0.5148, 0.9045], ["O", 0.6103, 0.0006, 0.713], ["O", 0.0916, 0.5199, 0.51], ["O", 0.997, 0.5874, 0.7432], ["Nb", 0.9308, 0.1541, 0.9831], ["O", 0.2155, 0.0865, 0.2726], ["O", 0.1629, 0.9863, 0.4778], ["O", 0.6241, 0.5604, 0.204], ["O", 0.5269, 0.1825, 0.4057], ["O", 0.8987, 0.3886, 0.3938], ["O", 0.4187, 0.0126, 0.567], ["Nb", 0.1491, 0.1447, 0.4119], ["Ga", 0.0946, 0.3117, 0.131], ["O", 0.912, 0.088, 0.1532], ["O", 0.0761, 0.2045, 0.0195], ["Ga", 0.5621, 0.5279, 0.345], ["Ga", 0.9219, 0.9416, 0.2101], ["O", 0.8854, 0.2418, 0.8562], ["Ga", 0.7402, 0.9164, 0.683], ["Ga", 0.0681, 0.9509, 0.8169], ["O", 0.686, 0.6042, 0.7164], ["Nb", 0.6135, 0.6801, 0.6041], ["O", 0.7918, 0.4509, 0.8818], ["O", 0.7856, 0.372, 0.6272], ["O", 0.051, 0.4409, 0.2237], ["O", 0.1929, 0.0298, 0.8456], ["Nb", 0.9723, 0.9626, 0.5252], ["Nb", 0.3182, 0.4767, 0.2027], ["O", 0.0378, 0.8088, 0.8871], ["O", 0.3097, 0.87, 0.6935], ["O", 0.0134, 0.6529, 0.3223], ["Ga", 0.0725, 0.8198, 0.0482], ["Ga", 0.7864, 0.334, 0.7788], ["O", 0.1044, 0.2909, 0.4877], ["Nb", 0.7874, 0.4566, 0.4944], ["O", 0.9755, 0.7748, 0.5322], ["O", 0.228, 0.5938, 0.1899], ["O", 0.0619, 0.6631, 0.0569], ["Nb", 0.0415, 0.5857, 0.9072], ["Ga", 0.7336, 0.5989, 0.8667], ["O", 0.6409, 0.2798, 0.82], ["O", 0.9115, 0.8457, 0.0791], ["Ga", 0.8999, 0.2808, 0.2719], ["Ga", 0.2937, 0.9696, 0.9373], ["Nb", 0.462, 0.9584, 0.7339], ["Nb", 0.355, 0.7056, 0.6662], ["O", 0.8616, 0.5489, 0.1384], ["Ga", 0.0175, 0.5878, 0.186], ["O", 0.4179, 0.5886, 0.3241], ["O", 0.5362, 0.9477, 0.132], ["Nb", 0.2409, 0.9534, 0.1877], ["Ga", 0.3964, 0.7413, 0.3569], ["Ga", 0.8401, 0.4285, 0.0344], ["O", 0.7522, 0.1425, 0.0157], ["Ga", 0.4305, 0.1638, 0.528], ["O", 0.6042, 0.5977, 0.9455], ["O", 0.4374, 0.9328, 0.889], ["O", 0.04, 0.9474, 0.667], ["O", 0.6812, 0.7625, 0.103], ["O", 0.0587, 0.2463, 0.2841], ["O", 0.5078, 0.7932, 0.686], ["O", 0.3724, 0.6318, 0.802], ["O", 0.7568, 0.2183, 0.2859], ["O", 0.9018, 0.306, 0.1135], ["O", 0.7483, 0.9677, 0.2392], ["O", 0.9545, 0.0171, 0.9108], ["O", 0.4799, 0.3819, 0.2573], ["O", 0.4861, 0.2691, 0.6291], ["O", 0.2878, 0.1818, 0.4736], ["Nb", 0.6307, 0.8566, 0.2172], ["O", 0.8745, 0.5788, 0.5271], ["O", 0.0854, 0.9082, 0.1891], ["Nb", 0.5878, 0.2724, 0.2985], ["O", 0.9958, 0.4562, 0.9732], ["O", 0.4552, 0.6168, 0.5793], ["O", 0.6622, 0.3963, 0.3843], ["O", 0.3306, 0.0494, 0.0766], ["O", 0.2437, 0.3598, 0.1249], ["O", 0.3196, 0.8496, 0.2683], ["O", 0.6719, 0.3791, 0.0658], ["O", 0.1922, 0.5445, 0.8982], ["O", 0.5424, 0.7951, 0.3342], ["O", 0.6512, 0.5789, 0.4732], ["O", 0.5053, 0.1848, 0.9584], ["O", 0.1867, 0.6815, 0.6429], ["Ga", 0.8731, 0.8198, 0.9251], ["Ga", 0.7484, 0.1091, 0.1702], ["O", 0.3331, 0.7815, 0.4923], ["O", 0.8321, 0.9936, 0.5841], ["O", 0.7728, 0.7357, 0.3089], ["O", 0.3925, 0.3785, 0.8362], ["Ga", 0.7539, 0.6476, 0.1829], ["O", 0.7756, 0.8572, 0.8175], ["Ga", 0.6456, 0.2504, 0.9806], ["Ga", 0.4827, 0.0821, 0.0733], ["Nb", 0.0411, 0.6394, 0.6008], ["Ga", 0.2886, 0.9238, 0.5408], ["O", 0.4016, 0.1163, 0.7686], ["O", 0.2454, 0.4171, 0.3483], ["O", 0.225, 0.866, 0.0359], ["O", 0.9359, 0.9012, 0.3633], ["Ga", 0.5722, 0.5075, 0.0624], ["O", 0.8665, 0.661, 0.9202], ["O", 0.9922, 0.1056, 0.4565], ["Nb", 0.4751, 0.2544, 0.7866], ["Nb", 0.0957, 0.4117, 0.3901], ["O", 0.5821, 0.1661, 0.1698]]}, "structure_after_r2scan": {"lattice_angstrom": [[11.908, 0.247, -0.284], [0.247, 11.951, 0.299], [-0.284, 0.299, 11.267]], "sites_fractional": [["Ga", 0.8943, 0.7354, 0.3956], ["O", 0.712, 0.8051, 0.5667], ["O", 0.4209, 0.4926, 0.0443], ["Ga", 0.3401, 0.4966, 0.8974], ["O", 0.606, 0.0001, 0.6942], ["O", 0.0887, 0.5192, 0.5023], ["O", 0.0003, 0.5708, 0.7377], ["Nb", 0.9352, 0.1569, 0.9935], ["O", 0.1979, 0.069, 0.256], ["O", 0.1526, 0.0018, 0.4853], ["O", 0.6194, 0.5591, 0.2101], ["O", 0.5525, 0.1702, 0.4169], ["O", 0.911, 0.3739, 0.4075], ["O", 0.4059, 0.009, 0.5595], ["Nb", 0.1601, 0.1465, 0.3979], ["Ga", 0.0827, 0.3398, 0.12], ["O", 0.9219, 0.0748, 0.1628], ["O", 0.0722, 0.2158, 0.027], ["Ga", 0.559, 0.517, 0.3506], ["Ga", 0.9311, 0.9204, 0.1995], ["O", 0.8785, 0.2438, 0.8593], ["Ga", 0.7394, 0.9262, 0.6603], ["Ga", 0.0653, 0.9659, 0.8112], ["O", 0.6731, 0.618, 0.7175], ["Nb", 0.6126, 0.692, 0.5812], ["O", 0.7901, 0.4531, 0.8933], ["O", 0.7902, 0.3894, 0.6371], ["O", 0.051, 0.4588, 0.2328], ["O", 0.1968, 0.0291, 0.8232], ["Nb", 0.9563, 0.9847, 0.5029], ["Nb", 0.3209, 0.4799, 0.2041], ["O", 0.0402, 0.8196, 0.8747], ["O", 0.3111, 0.8643, 0.6992], ["O", 0.0068, 0.6863, 0.3076], ["Ga", 0.0822, 0.8069, 0.04], ["Ga", 0.7715, 0.3395, 0.7903], ["O", 0.1283, 0.2758, 0.4963], ["Nb", 0.7987, 0.4569, 0.4889], ["O", 0.9756, 0.7711, 0.5464], ["O", 0.2479, 0.6052, 0.1726], ["O", 0.06, 0.6539, 0.0523], ["Nb", 0.0394, 0.5685, 0.91], ["Ga", 0.7433, 0.6023, 0.8646], ["O", 0.6281, 0.29, 0.8267], ["O", 0.9102, 0.8304, 0.071], ["Ga", 0.9142, 0.2517, 0.3038], ["Ga", 0.3009, 0.9625, 0.9218], ["Nb", 0.4668, 0.9524, 0.7286], ["Nb", 0.3603, 0.7058, 0.6659], ["O", 0.8446, 0.5591, 0.1377], ["Ga", 0.9904, 0.5984, 0.1887], ["O", 0.4187, 0.5883, 0.327], ["O", 0.5238, 0.9748, 0.2058], ["Nb", 0.243, 0.9433, 0.1767], ["Ga", 0.3986, 0.7325, 0.3723], ["Ga", 0.8235, 0.4251, 0.059], ["O", 0.7564, 0.1496, 0.0264], ["Ga", 0.4351, 0.1565, 0.5163], ["O", 0.6549, 0.6173, 0.9911], ["O", 0.4451, 0.9178, 0.8889], ["O", 0.0111, 0.9756, 0.6586], ["O", 0.6154, 0.7838, 0.1284], ["O", 0.0778, 0.2606, 0.282], ["O", 0.509, 0.795, 0.6743], ["O", 0.3843, 0.6153, 0.8025], ["O", 0.7641, 0.2057, 0.2971], ["O", 0.9023, 0.3055, 0.1363], ["O", 0.7507, 0.9561, 0.2351], ["O", 0.9717, 0.0276, 0.9214], ["O", 0.4875, 0.3845, 0.2777], ["O", 0.4734, 0.2629, 0.62], ["O", 0.3079, 0.1778, 0.4213], ["Nb", 0.6252, 0.8591, 0.2617], ["O", 0.8728, 0.59, 0.4962], ["O", 0.0915, 0.8898, 0.1783], ["Nb", 0.6023, 0.2685, 0.3075], ["O", 0.0012, 0.4437, 0.9921], ["O", 0.4553, 0.6284, 0.5666], ["O", 0.6811, 0.3885, 0.3882], ["O", 0.333, 0.0386, 0.0661], ["O", 0.2344, 0.3775, 0.1235], ["O", 0.3331, 0.8452, 0.2659], ["O", 0.6658, 0.3785, 0.0731], ["O", 0.1893, 0.5335, 0.8957], ["O", 0.5463, 0.7824, 0.3926], ["O", 0.6518, 0.5691, 0.4752], ["O", 0.5078, 0.1684, 0.9571], ["O", 0.1953, 0.6707, 0.6498], ["Ga", 0.8838, 0.8191, 0.9075], ["Ga", 0.7643, 0.0995, 0.1831], ["O", 0.3115, 0.7829, 0.4914], ["O", 0.8106, 0.0049, 0.5428], ["O", 0.7633, 0.7374, 0.2975], ["O", 0.3781, 0.3621, 0.8309], ["Ga", 0.7219, 0.6605, 0.1559], ["O", 0.7838, 0.8891, 0.8094], ["Ga", 0.6349, 0.2465, 0.998], ["Ga", 0.4776, 0.0836, 0.0925], ["Nb", 0.0522, 0.6367, 0.6001], ["Ga", 0.2786, 0.9231, 0.5421], ["O", 0.4044, 0.1069, 0.7649], ["O", 0.2534, 0.425, 0.3574], ["O", 0.2291, 0.861, 0.023], ["O", 0.9344, 0.8941, 0.3636], ["Ga", 0.5716, 0.5094, 0.0649], ["O", 0.8783, 0.664, 0.8969], ["O", 0.9764, 0.1235, 0.4162], ["Nb", 0.4684, 0.2449, 0.7849], ["Nb", 0.1085, 0.4054, 0.3952], ["O", 0.5769, 0.1867, 0.1663]]}, "run_times": ["r²SCAN and HSE06 on the channel's crystal in our DFT code (8 atoms): 8 s on 16 vCPUs (Intel Xeon).", "melt, quench and vibrations of the glass with PET-MAD, 6 runs (110 atoms): 2,118 to 2,703 s each on 4 vCPUs (AMD EPYC).", "r²SCAN relaxation of the glass in our DFT code, 6 runs (110 atoms): 186 to 774 s each on 16 vCPUs (AMD EPYC, Intel Xeon).", "levels of the glass in our DFT code, once with HSE06 and twice with dielectric-dependent PBE0, 6 runs (110 atoms): 382 to 676 s each on 16 vCPUs (AMD EPYC, Intel Xeon).", "melt and quench of the insulator on the channel with PET-MAD, 10 runs (284 atoms): 1,337 to 2,484 s each on 16 vCPUs (AMD EPYC).", "r²SCAN relaxation of the stack in our DFT code, 10 runs (380 atoms): 254 to 841 s each on 16 vCPUs (Intel Xeon)."]}